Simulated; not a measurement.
{"formula": "Fe2Ni8As", "space_group": "C2/m", "property": "electric field gradients and quadrupole couplings", "method": {"name": "r²SCAN", "program": "our DFT code", "known_error": "In our tests on 74 crystals, none a known magnet or with a U, 83 quadrupole couplings lay typically 10% from the measured ones, but small ones can be far off, and in four salts with nearly degenerate d orbitals Fe's Mössbauer splittings were mostly 1.6 to 3 times too large."}, "notes": ["The gradients are for atoms at rest. Vzz is the tensor's principal value of largest size. A coupling is the size of eQVzz/h, for the isotope's tabulated quadrupole moment Q (Stone, IAEA, INDC(NDS)-0833, 2021). A site's number counts its element's sites in the structure's order.", "The gradient at Ni1, Ni2, Ni3 and Ni4 is less sure than the known error says. In our repeats of gradients over 0.3 × 10²¹ V/m² that passed our other checks, our DFT code's and VASP's sizes differed by over a quarter at 17 of 48 sites of Ni and 12 of 44 of Ir, against 4% of all others.", "The gradients are those of the magnetic state, whose order, uneven filling of the orbitals or slight distortion can give a site a gradient or an asymmetry that the structure's symmetry forbids. Where it makes a site's atoms differ, the largest is given. An NQR line leaves out the hyperfine field of that order, which would split it.", "The remaining notes are on the crystal's structure and ground state.", "r²SCAN puts the magnetic metals Cr, Fe and Co too low in energy beside many of their compounds, so one that has been made can seem unstable, most of all where that element is among its competing phases.", "r²SCAN can give a metal moments that are too large, or that the real one lacks, and can choose the wrong order."], "caution": "Some of these results are doubtful; see the notes after them.", "values": {"sites": {"Fe": {"Vzz_1e21_V_per_m2": 0.84, "asymmetry": 0.9}, "Ni1": {"Vzz_1e21_V_per_m2": -1.55, "asymmetry": 0.84, "isotope": "61Ni", "quadrupole_coupling_size_MHz": 6.07, "highest_NQR_line_MHz": 3.37}, "Ni2": {"Vzz_1e21_V_per_m2": 1.89, "asymmetry": 0.85, "isotope": "61Ni", "quadrupole_coupling_size_MHz": 7.42, "highest_NQR_line_MHz": 4.13}, "Ni3": {"Vzz_1e21_V_per_m2": -2.24, "asymmetry": 0.67, "isotope": "61Ni", "quadrupole_coupling_size_MHz": 8.76, "highest_NQR_line_MHz": 4.7}, "Ni4": {"Vzz_1e21_V_per_m2": -2.54, "asymmetry": 0.39, "isotope": "61Ni", "quadrupole_coupling_size_MHz": 9.96, "highest_NQR_line_MHz": 5.1}, "As": {"Vzz_1e21_V_per_m2": 1.98, "asymmetry": 0.5, "Vzz_axis": "at 69° to its shortest bond (to Ni)", "isotope": "75As", "quadrupole_coupling_size_MHz": 14.9, "highest_NQR_line_MHz": 7.77}}}, "structure": {"cell": {"a": 12.693, "b": 3.571, "c": 5.569, "beta": 105.09}, "sites": [["Fe", "4i", 0.2763, 0, 0.3547], ["Ni", "4i", 0.0923, 0, 0.4542], ["Ni", "4i", 0.1806, 0, 0.9108], ["Ni", "4i", 0.3573, 0, 0.8093], ["Ni", "4i", 0.455, 0, 0.2758], ["As", "2a", 0, 0, 0]], "relaxed_in": "r²SCAN", "starting_structure": "a calculated one from the Alexandria database"}, "ground_state": {"method": "r²SCAN", "program": "our DFT code", "energy_above_hull_meV_per_atom": 82, "magnetic_order": "ferromagnetic"}, "notes_on_the_results": {"notes": ["At As, a coarser mesh of k-points changes the gradient by 6%.", "By Löwdin's projections, As's p orbital along the axis of Vzz holds 1.29 electrons, and the two across it 1.31 each on average. These counts move charge from anions to cations, so they compare only between sites with like neighbours, and to about 0.03 electron. In our tests an imbalance of under 0.2 electron followed the gradient poorly.", "At Fe, Ni1, Ni2, Ni3 and Ni4, a coarser mesh of k-points may change the gradient by up to a quarter, or by 0.04 × 10²¹ V/m² where it is small.", "Where the asymmetry is near 1, Vzz's sign and axis say little."]}, "run_times": {"this_property": ["Our DFT code, r²SCAN single point with electric field gradients, 2 runs (11 atoms, spin-polarised): 56 s (800 k-points) and 5.4 min (1,600 k-points) on 16 vCPUs.", "Our DFT code, r²SCAN single point (11 atoms, 800 k-points, spin-polarised): 2.3 min on 16 vCPUs (Intel Xeon).", "Together these used 2.3 vCPU-hours."]}}